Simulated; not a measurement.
{"kind": "a ferroelectric domain wall in a random alloy", "material": "Al₀.₅₀₀Sc₀.₂₅₀Y₀.₂₅₀N", "phase": "wurtzite (P6₃mc), whose non-polar parent has flat hexagonal layers. That phase is assumed, and needn't be the stable one, nor switch in practice", "condition": "on its own relaxed lattice", "wall": "180° wall on (10-10), the zigzag inversion boundary IDB*", "method": "Plane-wave PAW DFT at 0 K, with no applied field and no zero-point energy, in the DFT code, whose builds are named with the runs below. The main method is r²SCAN+rVV10, on whose forces the structures were relaxed. The periodic cell has 216 sites and two walls, and is 27 Å long. It holds one random arrangement (number 1), with the guests spread evenly over the planes, and its lattice is the single domain's, relaxed in the host's shape. The wall's energy is the mean of four walls, from two cells in which the domains have changed places, so that the alloy's local preference for either domain cancels. One wall was then put at four places, 3.0 Å apart, which climbing elastic bands join, with the wall held flat, so that all the rows of atoms in one plane reverse together. A wall that moves row by row meets lower barriers. The learned potential PET-MAD proposed starts and steps. It relaxed 6 shaken copies of each single domain, 11 of each place of the wall and several starting paths for each band, and DFT tried the lowest. A copy of a single domain in which a row had reversed wasn't counted, though in a rich alloy one can be lower. The values in r²SCAN, PBEsol, LDA and HSE06 are single points on the main method's structures, stretched as each one's lattice of the pure host is, which tend to agree better than separate relaxations would. In a rich alloy the pure host's stretch leaves the other methods under stress. The DFT code's energies are on a shifted 2×2×1 k-mesh, at a cutoff of 540 eV (510 in HSE06). Its search for lower electronic states was on for each of those points, which were closed shells, without spin.", "numerical_checks": "One arrangement in a small cell is only a sample. Along one series of AlScN the wall's energy strayed from a smooth trend by up to about 20%. Barriers hold only for the cell that is named, since in AlN eight lone defects' effects on one changed by 100% of their mean size, on average, in a cell of twice the area.", "series": ["The 180° wall on (10-10), the zigzag inversion boundary IDB*, in AlN alloyed with Sc and Y in the ratio 1:1, in arrangement 1, changing the share of its Al that is replaced", "The 180° wall on (10-10), the zigzag inversion boundary IDB*, in AlN with about 50% of its Al replaced, in arrangement 1, changing the guests"], "lab_check": "No measured barrier or binding energy was found, nor any directly measured wall energy, so those are unchecked. The main method met five of six marks on walls' structure and gap, which were set beforehand. At GaN's (10-10) wall one domain's Ga layers lie 7.5 pm along c from the other's N layers, against a measured 8 ± 1 (7% less), and the wall expands by 4.7 pm, against 0 ± 4, which is the miss (1.7% of the planes' spacing; Labat et al., doi:10.1021/acsnano.5b03857). That plane is lower than (11-20), as is seen. The gap there is unchanged within 0.4%, where luminescence suggests a fall of 0.55% (arXiv:1607.04036). That met its mark only barely, so small changes of a gap shouldn't be trusted. In GaN with 31% Sc, the steps between facing columns are 2% larger for the metals, and 15% smaller for N, than those imaged in a film that its authors modelled at that share (arXiv:2312.08645).", "wall_energy_mJ_per_m2": {"r²SCAN+rVV10": 156, "r²SCAN": 152, "PBEsol": 134, "LDA": 141, "HSE06": 146}, "mean_barrier_of_the_three_steps_in_both_directions_mJ_per_m2": {"r²SCAN+rVV10": 223, "r²SCAN": 223, "PBEsol": 201, "LDA": 212, "HSE06": 220}, "agreement": "The methods agree on the sign of the wall's energy, and span 14% of the largest value. The methods agree on the sign of the mean barrier to one step of the wall, and span 10% of the largest value.", "frame": "The wall lies in the xy plane, with the domain A above it and B below, and a step moves it upwards, so that B grows. From the non-polar parent, A's cations are shifted against its anions towards +x, and B's towards −x, and at a 90° wall both towards +z as well. A row is a line of atoms along x.", "steps": [{"band": 1, "cations_in_the_rows_that_reverse": {"Sc": 3, "Al": 6, "Y": 3}, "barrier_upwards_and_downwards_eV": {"r²SCAN+rVV10": [1.69, 0.966], "r²SCAN": [1.714, 0.973], "PBEsol": [1.543, 0.907], "LDA": [1.563, 0.931], "HSE06": [1.713, 0.961]}}, {"band": 2, "cations_in_the_rows_that_reverse": {"Al": 6, "Sc": 3, "Y": 3}, "barrier_upwards_and_downwards_eV": {"r²SCAN+rVV10": [1.663, 1.882], "r²SCAN": [1.679, 1.885], "PBEsol": [1.541, 1.705], "LDA": [1.575, 1.763], "HSE06": [1.669, 1.869]}}, {"band": 3, "cations_in_the_rows_that_reverse": {"Al": 6, "Sc": 3, "Y": 3}, "barrier_upwards_and_downwards_eV": {"r²SCAN+rVV10": [1.574, 0.953], "r²SCAN": [1.567, 0.94], "PBEsol": [1.363, 0.854], "LDA": [1.449, 0.91], "HSE06": [1.495, 0.88]}}], "in_r²SCAN+rVV10": {"lattice_Å": {"a": 3.412, "c": 5.106}, "shift_between_the_domains_as_a_share_of_the_pure_host's": 0.846, "wall's_area_in_the_cell_Å2": 104.5, "pure_host's_wall_energy_mJ_per_m2": 257, "bonds_and_charges": {"about": "An ion's neighbours are the counter-ions within 1.27 times the mean of its three shortest bonds.", "in_a_single_domain": {"Al": {"ions_by_number_of_neighbours": {"4": 54}, "shortest_mean_longest_bond_Å": [1.834, 1.935, 2.128], "least_and_most_Bader_charge": [2.46, 2.5]}, "N": {"least_and_most_Bader_charge": [-2.48, -1.83]}, "Sc": {"ions_by_number_of_neighbours": {"4": 24, "5": 3}, "shortest_mean_longest_bond_Å": [2.004, 2.109, 2.561], "least_and_most_Bader_charge": [1.84, 1.9]}, "Y": {"ions_by_number_of_neighbours": {"4": 15, "5": 12}, "shortest_mean_longest_bond_Å": [2.141, 2.277, 2.787], "least_and_most_Bader_charge": [1.93, 2.01]}}, "within_2.9_Å_of_the_walls": {"Al": {"ions_by_number_of_neighbours": {"4": 24}, "shortest_mean_longest_bond_Å": [1.823, 1.93, 2.155], "least_and_most_Bader_charge": [2.46, 2.5]}, "N": {"least_and_most_Bader_charge": [-2.48, -1.82]}, "Sc": {"ions_by_number_of_neighbours": {"4": 9, "5": 3}, "shortest_mean_longest_bond_Å": [1.978, 2.119, 2.635], "least_and_most_Bader_charge": [1.85, 1.9]}, "Y": {"ions_by_number_of_neighbours": {"4": 7, "5": 5}, "shortest_mean_longest_bond_Å": [2.144, 2.268, 2.727], "least_and_most_Bader_charge": [1.95, 2.02]}}}}, "gap_on_the_k-mesh,_which_misses_Γ,_in_a_single_domain_and_with_the_walls_eV": {"r²SCAN+rVV10": [3.37, 3.23], "HSE06": [4.2, 4.07]}, "structure_in_r²SCAN+rVV10": {"about": "The atoms within 2.9 Å of the plane where the domains were joined, in Å.", "cell": [[10.212, 0.0, 0.0], [0.0, 10.235, 0.0], [-0.099, 1.665, 26.522]], "atoms": ["Sc -0.175 6.710 -2.008", "N 2.819 6.885 -1.981", "Al -0.286 -0.072 -1.940", "N 2.774 -0.381 -2.154", "Y -0.302 3.496 -1.978", "N 2.898 3.515 -2.232", "Al 4.785 6.783 -1.948", "N 7.962 6.422 -2.046", "Sc 4.898 -0.211 -1.958", "N 7.996 0.150 -1.784", "Al 4.825 3.448 -2.017", "N 7.690 3.387 -1.944", "Al 2.203 8.414 -1.082", "N 0.160 8.572 -0.943", "Y 2.470 1.619 -1.173", "N 0.245 1.524 -1.206", "Sc 2.545 5.134 -0.922", "N 0.440 5.190 -0.828", "Y 7.665 8.437 -0.875", "N 5.428 8.277 -1.045", "Al 7.341 1.749 -1.059", "N 5.289 1.779 -1.103", "Al 7.139 4.967 -1.087", "N 5.128 5.095 -1.003", "Al 0.381 8.424 0.971", "N 2.393 8.296 0.842", "Sc -0.009 1.734 0.877", "N 2.045 1.869 0.946", "Al 0.433 5.186 1.041", "N 2.318 5.192 1.183", "Y 5.097 8.536 1.101", "N 7.369 8.759 1.314", "Sc 5.481 1.849 0.979", "N 7.739 1.736 0.946", "Al 5.316 4.992 0.977", "N 7.216 4.772 0.797", "Y 2.463 10.290 2.009", "N -0.099 10.074 2.085", "Sc 2.697 3.405 2.069", "N -0.271 3.623 1.948", "Al 2.888 6.741 1.958", "N -0.213 6.834 1.740", "Al 8.066 10.333 2.023", "N 4.647 10.533 1.880", "Al 8.033 3.440 1.889", "N 4.772 3.494 1.944", "Y 7.780 6.648 1.879", "N 4.881 6.517 2.050"]}, "run_times": ["r²SCAN+rVV10 relaxation of the unit cell, with starts or steps proposed by the learned potential PET-MAD, and its Berry phases (4 atoms): 26 s on 8 vCPUs (AMD EPYC).", "r²SCAN+rVV10 relaxations and elastic bands of a clean wall in the DFT code, with starts or steps proposed by the learned potential PET-MAD (36 atoms): 259 s on 8 vCPUs (AMD EPYC).", "r²SCAN+rVV10 single points, with a search for lower electronic states (36 atoms): 39 s on 8 vCPUs (AMD EPYC).", "r²SCAN+rVV10 relaxations of the alloy's two single domains, in the DFT code, with starts or steps proposed by the learned potential PET-MAD (216 atoms): 822 s on 16 vCPUs (AMD EPYC).", "r²SCAN+rVV10 relaxations of the alloy with the wall at one place, in the DFT code, with starts or steps proposed by the learned potential PET-MAD, 5 runs (216 atoms): 366 to 580 s each on 16 vCPUs (AMD EPYC, Intel Xeon).", "r²SCAN+rVV10 elastic bands of one step of the wall, in the DFT code, with starts or steps proposed by the learned potential PET-MAD, 3 runs (216 atoms): 2,141 to 2,222 s each on 16 vCPUs (AMD EPYC).", "r²SCAN+rVV10 single points, with a search for lower electronic states (216 atoms): 2,082 s on 16 vCPUs (AMD EPYC).", "r²SCAN relaxation of the unit cell, with starts or steps proposed by the learned potential PET-MAD, and its Berry phases (4 atoms): 22 s on 8 vCPUs (AMD EPYC).", "r²SCAN single points, with a search for lower electronic states (216 atoms): 1,707 s on 16 vCPUs (AMD EPYC).", "PBEsol relaxation of the unit cell, with starts or steps proposed by the learned potential PET-MAD, and its Berry phases (4 atoms): 20 s on 8 vCPUs (AMD EPYC).", "PBEsol single points, with a search for lower electronic states (216 atoms): 328 s on 16 vCPUs (AMD EPYC).", "LDA relaxation of the unit cell, with starts or steps proposed by the learned potential PET-MAD, and its Berry phases (4 atoms): 17 s on 8 vCPUs (AMD EPYC).", "LDA single points, with a search for lower electronic states (216 atoms): 448 s on 16 vCPUs (AMD EPYC).", "HSE06 relaxation of the unit cell, with starts or steps proposed by the learned potential PET-MAD (4 atoms): 19 s on 8 vCPUs (AMD EPYC).", "HSE06 single points, with a search for lower electronic states (216 atoms): 214 s on one H200."]}